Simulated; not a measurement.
{"formula": "Hf3Cu2Au", "space_group": "P4mm", "property": "Mössbauer parameters", "of": {"nucleus": "197Au"}, "method": {"name": "r²SCAN", "program": "dft", "known_error": "Those of linear gold(I) were 11 to 38% too small, and those of square-planar gold(III) up to 1.9 mm/s off, most of all where the measured one is near zero. These runs use the DFT code's usual PAW data, as the ground state did."}, "notes": ["The hyperfine field rests on the calculated magnetic order, leaves out its orbital and dipolar parts, which can be as large, and isn't given as a value. It has hardly been tested at this nucleus, and may be several times off.", "Spin–orbit coupling is left out, which can move the gradients at and beside Hf and Au. In our tests it moved some heavy elements' by next to nothing, and Bi's in Bi₂Se₃ by over half.", "The gradients are those of the magnetic state, whose order, uneven filling of the orbitals or slight distortion can give a site a gradient or an asymmetry that the structure's symmetry forbids.", "The line was fitted to shifts from −1.47 to +2.45 mm/s, so one outside that range may be further off."], "caution": "The crystal's structure or ground state is in some doubt; see the notes after the results.", "structure": {"cell": {"a": 3.313, "c": 9.66}, "sites": [["Hf", "1a", 0, 0, 0], ["Hf", "1a", 0, 0, 0.3313], ["Hf", "1b", 0.5, 0.5, 0.5352], ["Cu", "1a", 0, 0, 0.6904], ["Cu", "1b", 0.5, 0.5, 0.1614], ["Au", "1b", 0.5, 0.5, 0.8361]], "relaxed_in": "r²SCAN", "starting_structure": "a calculated one from the Open Quantum Materials Database"}, "values": {"sites": {"Au": {"isomer_shift_mm_per_s": null, "quadrupole_splitting_mm_per_s": -1.23, "Vzz_1e21_V_per_m2": -11.6, "asymmetry": 0, "Vzz_axis": "along c (towards a neighbouring Hf)", "contact_hyperfine_field_T": null}}}, "ground_state": {"method": "r²SCAN", "program": "dft", "energy_above_hull_meV_per_atom": 72, "magnetic_order": "ferromagnetic", "kind_of_order_is_decided_in_this_method": false}, "notes_on_the_results": {"notes": ["The parameters are for atoms at rest. Velocities are for the γ ray of 77.3 keV. The splitting has the sign of eQVzz, for the ground level's tabulated quadrupole moment Q of +547 mb (Stone, IAEA, INDC(NDS)-0833, 2021).", "At Au the isomer shift comes out as +5.30 mm/s.", "At Au the calculation gives a contact hyperfine field of −8.6 T, counted as positive along the crystal's net spin moment.", "By Löwdin's projections in the DFT code, Au's d orbitals hold 9.54 electrons, and dxy + dx²−y² − (dxz + dyz)/2 − dz² is +0.05, with z along the axis of Vzz. These counts move charge from anions to cations, so they compare only between sites with like neighbours, and to about 0.03 electron. A positive imbalance makes Vzz more positive, but uneven p orbitals, which aren't counted, often outweigh it.", "The isomer shift is against a source in Pt, from the density at the nucleus by a straight line that is fitted to the measured shifts of 12 sites. It misses those by nearly a fifth of their range, so the shift isn't given as a value.", "The remaining notes are on the crystal's structure and ground state.", "The magnetic order is undecided, since a rougher run with opposed spins, which are slight within the atomic spheres, ended near or below parallel spins and wasn't followed up. DFT often gives a metal weak moments that the real one lacks, so this one's may not be real."]}, "run_times": {"this_property": ["r²SCAN single point with electric field gradients (6 atoms, 3,888 k-points, spin-polarised): 82 s on 16 vCPUs (Intel Xeon).", "r²SCAN single point with electric field gradients on a coarser k-mesh as a check (6 atoms, 1,800 k-points, spin-polarised): 9.4 min on 4 vCPUs (Intel Xeon).", "r²SCAN single point (6 atoms, 864 k-points, spin-polarised): 7.4 min on 4 vCPUs (Intel Xeon).", "Together these used 89 vCPU-minutes."]}}